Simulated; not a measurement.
{"formula": "Ti6Sn2As", "space_group": "P-62m", "property": "electric field gradients and quadrupole couplings", "method": {"name": "r²SCAN", "program": "dft", "known_error": "In our tests on 74 crystals, 83 quadrupole couplings of various elements lay typically 10% from the measured ones, and within 25% four times in five, though small ones can be far off."}, "notes": ["The gradients are for atoms at rest. Vzz is the tensor's principal value of largest size. A coupling is the size of eQVzz/h, for the isotope's tabulated quadrupole moment Q (Stone, IAEA, INDC(NDS)-0833, 2021). A site's number counts its element's sites in the structure's order.", "Spin–orbit coupling is left out, which can move the gradients at and beside Sn. In our tests it moved some heavy elements' by next to nothing, and Bi's in Bi₂Se₃ by over half."], "caution": "Some of these results are doubtful; see the notes after them.", "structure": {"cell": {"a": 7.179, "c": 3.612}, "sites": [["Ti", "3f", 0.2452, 0, 0], ["Ti", "3g", 0.616, 0, 0.5], ["Sn", "2c", "1/3", "2/3", 0], ["As", "1b", 0, 0, 0.5]], "relaxed_in": "r²SCAN", "starting_structure": "a calculated one from the Open Quantum Materials Database"}, "values": {"sites": {"Ti1": {"Vzz_1e21_V_per_m2": 1.66, "asymmetry": 0.95, "isotope": "49Ti", "quadrupole_coupling_size_MHz": 9.93, "highest_NQR_line_MHz": 1.92}, "Ti2": {"Vzz_1e21_V_per_m2": 1.94, "asymmetry": 0.55, "isotope": "49Ti", "quadrupole_coupling_size_MHz": 11.6, "highest_NQR_line_MHz": 2.4}, "Sn": {"Vzz_1e21_V_per_m2": 13.2, "asymmetry": 0.0}, "As": {"Vzz_1e21_V_per_m2": -5.24, "asymmetry": 0.0, "Vzz_axis": "along c", "isotope": "75As", "quadrupole_coupling_size_MHz": 39.4, "highest_NQR_line_MHz": 19.7}}}, "ground_state": {"method": "r²SCAN", "program": "dft", "energy_above_hull_meV_per_atom": 0, "magnetic_order": "none"}, "notes_on_the_results": {"notes": ["By Löwdin's projections, As's p orbital along the axis of Vzz holds 1.31 electrons, and the two across it 1.33 each on average. These counts move charge from anions to cations, so they compare only between sites with like neighbours, and to about 0.03 electron. In our tests an imbalance of under 0.2 electron followed the gradient poorly.", "At Ti1, Ti2 and Sn, a coarser mesh of k-points may change the gradient by up to a quarter, or by 0.04 × 10²¹ V/m² where it is small.", "Where the asymmetry is near 1, Vzz's sign and axis say little."]}, "run_times": {"this_property": ["r²SCAN single point with electric field gradients (9 atoms, 3,312 k-points): 22 s on 16 vCPUs (AMD EPYC).", "r²SCAN single point with electric field gradients (9 atoms, 1,458 k-points): 37 s on 4 vCPUs (AMD EPYC).", "r²SCAN single point (9 atoms, 686 k-points): 32 s on 4 vCPUs (AMD EPYC).", "Together these used 10 vCPU-minutes."]}}